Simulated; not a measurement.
{"formula": "Pb2Sb2O7", "space_group": "Fd-3m", "property": "band gap", "method": {"name": "HSE06, without phonons or spin–orbit coupling", "program": "dft", "known_error": "In our tests HSE06 left no gap in two magnets that are measured to have one of about 1 eV or more."}, "notes": ["The calculation keeps the crystal's symmetry, so it could miss a gap that needs orbitals or charges to order, or atoms to pair.", "The remaining notes are on the crystal's structure and ground state.", "Without a U, r²SCAN can turn an insulating oxide or halide with moments into a metal.", "r²SCAN can give a metal moments that are too large, or that the real one lacks, and can choose the wrong order."], "caution": "The crystal's structure or ground state is in some doubt; see the notes after the results.", "structure": {"origin_choice": 2, "cell": {"a": 10.714}, "sites": [["Pb", "16c", 0, 0, 0], ["Sb", "16d", 0.5, 0.5, 0.5], ["O", "8a", 0.125, 0.125, 0.125], ["O", "48f", 0.4346, 0.125, 0.125]], "relaxed_in": "r²SCAN", "starting_structure": "a calculated one from the Materials Project"}, "values": {"band_gap_eV": 0.0}, "ground_state": {"method": "r²SCAN", "program": "dft", "energy_above_hull_meV_per_atom": 93, "band_gap_eV": 0.0, "band_gap_with_spin_orbit_eV": 0.0, "magnetic_order": "ferromagnetic", "kind_of_order_is_decided_in_this_method": false}, "notes_on_the_results": {"notes": ["It isn't counted as a half-metal in HSE06: the minority spin has a gap of 0.34 eV, but the Fermi level lies at or beyond its upper edge.", "The remaining notes are on the crystal's structure and ground state.", "Another structure of this formula, one from the Materials Project in space group Ima2, lies 90 meV per atom below the crystal.", "The magnetic order is undecided, since no order with opposed spins was tried."]}, "run_times": {"this_property": ["HSE06 single point with band energies (22 atoms, 4×4×4 k-mesh, bands at 2 k-points, spin-polarised): 98 s on 16 vCPUs (AMD EPYC)."]}}